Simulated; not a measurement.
{"formula": "La4NiSn", "space_group": "P2_1/m", "property": "orbital make-up of the electronic states", "method": {"name": "r²SCAN, with Löwdin's projections of the states", "program": "our DFT code", "known_error": "In our tests on 61 crystals, our DFT code and VASP agreed within 0.05 eV on a centre and 1 point on a share nine times in ten, but another choice of orbitals often changes a share by 10 to 60% of itself, and typically moves a centre by 0.1 eV, or by 0.3 for an early metal's d and 0.7 for a metal's p."}, "notes": ["Our DFT code projects the states on free atoms' orbitals, made orthogonal by Löwdin's method, and our own script averages over energy, so counts and shares are approximate.", "A shell's centre is the mean energy of the middle 80% of its filled states, over all its element's atoms, and its marks are the means around their 10% and 90% points. Its count includes its share of the bonds, so a formally empty shell has one too.", "Energies are from the Fermi level, and states are counted down to −12 eV, or −17 for La 5d, Sn 5s and Sn 5p. A shell may have gaps between its marks, so its centre is a mean and needn't be a level. Weight in a distant band can pull a mark far out, and the centre too.", "Densities of states are of both spins, and are converged to about 5%, except beside narrow peaks and in dips. Those at the Fermi level are averaged over about 0.1 eV, so beside a steep edge they take in its tail.", "The rest of the states lies in shells that aren't named, such as most elements' outer s, or in no orbital, as between the atoms. Most metals' empty p shells aren't projected on, so their neighbours' counts and shares take in part of that weight.", "The d shell of La is wide enough to take in part of the neighbours' states, so its weight in the filled states and at the Fermi level can be too high.", "The f shell of La is empty in the free atom, so its count is mixed in from other states, and its weight in the filled states and at the Fermi level depends much on the projection.", "These states are calculated without spin–orbit coupling, which would split Sn 5p.", "The remaining notes are on the crystal's structure and ground state.", "r²SCAN can give a metal moments that are too large, or that the real one lacks, and can choose the wrong order."], "structure": {"cell": {"a": 6.076, "b": 7.133, "c": 8.74, "beta": 100.97}, "sites": [["La", "2e", 0.096, 0.25, 0.0462], ["La", "2e", 0.8096, 0.25, 0.6106], ["La", "4f", 0.3853, 0.5039, 0.7779], ["Ni", "2e", 0.6504, 0.25, 0.9486], ["Sn", "2e", 0.2457, 0.25, 0.4293]], "relaxed_in": "r²SCAN", "starting_structure": "a calculated one from the Alexandria database"}, "values": {"filled_shells": {"La 5d": {"electrons_per_atom": 2.2, "centre_eV": -1.51, "lower_mark_eV": -3.4, "upper_mark_eV": -0.3}, "La 4f": {"electrons_per_atom": 0.1, "centre_eV": -1.3, "lower_mark_eV": -2.6, "upper_mark_eV": -0.2}, "Ni 3d": {"electrons_per_atom": 8.8, "centre_eV": -2.28, "lower_mark_eV": -2.7, "upper_mark_eV": -1.7}, "Sn 5s": {"electrons_per_atom": 1.4, "centre_eV": -7.06, "lower_mark_eV": -7.3, "upper_mark_eV": -6.2}, "Sn 5p": {"electrons_per_atom": 3.0, "centre_eV": -1.73, "lower_mark_eV": -2.7, "upper_mark_eV": -0.6}}, "states_at_the_fermi_level_per_eV_per_atom": 0.68, "mean_states_per_eV_per_atom_in_ranges_from_the_fermi_level": {"−1.5 to 0 eV": 0.81, "−0.3 to 0 eV": 0.69, "0 to 0.3 eV": 1.0, "0 to 1.5 eV": 1.35}, "shares_at_the_fermi_level_percent": {"La 5d": 70, "La 4f": 7, "Sn 5p": 5, "Ni 3d": 5, "the rest": 13}, "states_at_the_fermi_level_per_eV_per_atom_of_its_element": {"La 5d": 0.71, "La 4f": 0.073, "Ni 3d": 0.19, "Sn 5s": 0.017, "Sn 5p": 0.2}}, "ground_state": {"method": "r²SCAN", "program": "our DFT code", "energy_above_hull_meV_per_atom": 41, "magnetic_order": "antiferromagnetic"}, "notes_on_the_results": {"notes": ["Within 1.5 eV of the Fermi level the density of states, per eV and atom and averaged over about 0.1 eV, is highest (2.30) at the upper end of that range. Within 1.5 eV of the Fermi level it is lowest (0.40) at −1.20 eV."]}, "run_times": {"this_property": ["Our DFT code, r²SCAN single point with density of states, 2 runs (12 atoms, 120 k-points, 792-point k-mesh for the density of states, spin-polarised): 6.6 to 8.8 min each on 16 vCPUs (AMD EPYC)."]}}